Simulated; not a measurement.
{"formula": "CsGaSn2F8", "space_group": "P-1", "property": "relaxed structure and formation energy", "method": {"name": "r²SCAN", "program": "dft", "known_error": "On oxides and halides in our tests, it missed measured formation enthalpies by 0.07 eV per atom and volumes by 1% on average. Its competing phases and elements may have used any of our builds. Put on one zero, their energies agreed within 0.13 meV per atom in nine of ten, but about one magnetic run in fifty ended in another state."}, "notes": ["DFT took every step of the relaxation. No distortion of lower symmetry was looked for, except any that an order of spins or orbitals brings, so the crystal may be unstable against one.", "The values with spin–orbit coupling rest on a further run, with no atom moved. All the others leave it out.", "The hull is built from a list of measured and predicted phases of these elements, in the same method. Most of those were relaxed by a learned potential and then loosely by DFT, which in a few left the potential's cell as it was.", "A label such as F1 counts that element's sites, in the structure's order.", "The formation energy is relative to bcc Cs, α-Ga, grey Sn and F₂ molecules.", "Our list of phases has no other structure of this formula, so none was compared.", "The gap of a halide in r²SCAN is typically 25 to 35% too narrow, by our tests."], "caution": "Some of these results are doubtful; see the notes after them.", "structure": {"cell": {"a": 5.413, "b": 5.116, "c": 8.002, "alpha": 86.31, "beta": 90.89, "gamma": 83.7}, "sites": [["Cs", "1a", 0, 0, 0], ["Ga", "1b", 0, 0, 0.5], ["Sn", "2i", 0.4481, 0.4897, 0.299], ["F", "2i", 0.0759, 0.7094, 0.3683], ["F", "2i", 0.2527, 0.17, 0.3825], ["F", "2i", 0.2383, 0.8638, 0.6684], ["F", "2i", 0.2898, 0.4261, 0.0783]], "relaxed_in": "r²SCAN", "before_relaxation": {"source": "a calculated one from the Alexandria database", "space_group": "P-1", "cell": {"a": 5.181, "b": 5.474, "c": 8.257, "alpha": 83.84, "beta": 88.68, "gamma": 85.71}, "sites": [["Cs", "1a", 0, 0, 0], ["Ga", "1b", 0, 0, 0.5], ["Sn", "2i", 0.491, 0.4839, 0.283], ["F", "2i", 0.1705, 0.7995, 0.3482], ["F", "2i", 0.221, 0.2672, 0.4293], ["F", "2i", 0.245, 0.8825, 0.6705], ["F", "2i", 0.2869, 0.4017, 0.0868]]}}, "values": {"formation_energy_eV_per_atom": -2.668, "energy_above_hull_meV_per_atom": 53, "cohesive_energy_eV_per_atom": 4.09, "band_gap_eV": 3.38, "gap_is_direct": false, "least_direct_gap_eV": 3.64, "density_g_per_cm3": 4.47, "volume_Å3_per_atom": 18.31, "magnetic_order": "none", "formation_energy_with_spin_orbit_eV_per_atom": -2.663, "band_gap_with_spin_orbit_eV": 3.36, "least_direct_gap_with_spin_orbit_eV": 3.62, "dimensions_of_bonding": 3, "is_polar": false, "nearest_neighbours_Å": {"Ga–F": 1.89, "Sn–F": 2.01, "Cs–F": 2.92}, "neighbours": {"Cs": "8 F at 2.92 to 3.21 Å [2 more F at 3.53 Å]", "Ga": "6 F (2 at 1.89, 2 at 1.90 and 2 at 1.93 Å) [GaF₆ octahedron]", "Sn": "4 F at 2.01 to 2.34 Å [SnF₄, all to one side, with angles of 77 to 152°]", "F1 and F3": "1 Ga at 1.89 to 1.90 Å, 1 Sn at 2.29 to 2.34 Å (Ga–F–Sn 132 to 136°) and 1 Cs at 3.06 to 3.21 Å", "F2": "1 Ga at 1.93 Å and 1 Sn at 2.12 Å (Ga–F–Sn 156°)", "F4": "1 Sn at 2.01 Å and 2 Cs at 2.92 and 3.19 Å"}, "shortest_distances_of_other_pairs_Å": {"Sn–Sn": 3.27, "Ga–Sn": 3.82}, "lowest_mixture_of_other_formulas": [{"formula": "CsGaSnF6", "space_group": "P2_1/c", "share_of_atoms": 0.75, "formation_energy_eV_per_atom": -2.825, "structure_is_by_analogy": true}, {"formula": "SnF2", "space_group": "Pbcn", "share_of_atoms": 0.25, "formation_energy_eV_per_atom": -2.406, "structure_is_from": "our own calculations"}], "energy_above_that_mixture_meV_per_atom": 53, "lower_form_from_a_second_start": {"space_group": "P-1", "cell": {"a": 7.144, "b": 5.069, "c": 7.841, "alpha": 61.54, "beta": 63.45, "gamma": 80.21}, "sites": [["Cs", "1a", 0, 0, 0], ["Ga", "1b", 0, 0, 0.5], ["Sn", "2i", 0.4125, 0.4798, 0.2572], ["F", "2i", 0.1509, 0.7704, 0.3529], ["F", "2i", 0.1419, 0.3563, 0.2415], ["F", "2i", 0.2221, 1.0067, 0.5631], ["F", "2i", 0.4466, 0.7831, -0.0643]]}}, "notes_on_the_results": {"notes": ["The crystal's relaxation moved far from the starting structure.", "Through its 6 F, Ga shares corners with 6 Sn. Through its 4 F, Sn shares corners with 3 Ga. That count leaves out Cs.", "Started from a learned potential's guess instead, DFT relaxes the crystal into another form, with space group P-1 and 18.58 Å³ per atom, which is 37 meV per atom lower, and which the energy above the hull doesn't count.", "Neighbours in that form: Cs has 10 F (8 at 3.05 to 3.16 and 2 at 3.67 Å). Ga has 6 F (2 at 1.87, 2 at 1.89 and 2 at 1.92 Å) [GaF₆ octahedron, angles 85 to 95°]. Sn has 5 F at 2.16 to 2.46 Å. F1 and F3 have 1 Ga at 1.87 to 1.89 Å, 1 Sn at 2.26 to 2.46 Å (Ga–F–Sn 100 to 154°) and 1 Cs at 3.05 to 3.06 Å. F2 has 1 Ga at 1.92 Å, 1 Sn at 2.20 Å (Ga–F–Sn 109°) and 2 Cs at 3.16 and 3.67 Å. F4 has 2 Sn at 2.16 and 2.28 Å (107° apart) and 1 Cs at 3.09 Å. The shortest Ga–Sn distance is 3.35 Å, Sn–Sn 3.56 Å and Cs–Ga 3.92 Å.", "The other values and the later notes are of the crystal, and not of that form.", "The SnF₂ in the mixture lies 4 meV per atom below a measured form, which is in space group C2/c (COD 1523455).", "No moments survive from a start with parallel spins.", "The band gap is indirect, from a point near k = (−0.41, 0.18, 0.04) to Γ. The least direct gap lies at the zone-boundary point k = (0.5, 0.5, 0). Here k is in the reciprocal axes of the conventional cell."]}, "run_times": {"relaxation_and_ground_state": ["The learned potential PET-MAD, first guess at the structure, which DFT may not use (12 atoms): 13 s on 4 vCPUs (AMD EPYC).", "r²SCAN single point, 3 runs (12 atoms): from 8 s (32 k-points) to 35 s (48 k-points, spin-polarised) on 4 vCPUs (Intel Xeon), summing to 62 s.", "r²SCAN single point, 2 runs (12 atoms): 14 s (200 k-points) and 14 s (192 k-points) on 16 vCPUs (Intel Xeon).", "r²SCAN relaxation, 4 runs (12 atoms): from 6 s (32 k-points, 2 steps) to 12 s (32 k-points, 10 steps) on 16 vCPUs, summing to 36 s.", "r²SCAN single point with band energies (12 atoms, 48 k-points, bands at 155 k-points): 11 s on 16 vCPUs (Intel Xeon).", "r²SCAN single point with band energies (12 atoms, 48 k-points, bands at 37 k-points): 15 s on 4 vCPUs (Intel Xeon).", "r²SCAN+SOC single point with band energies (12 atoms, 32 k-points, bands at 13 k-points): 18 s on 16 vCPUs (Intel Xeon).", "Together these used 31 vCPU-minutes."]}}